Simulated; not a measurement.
{"material": "amorphous Ge₀.₉Al₀.₁O₁.₉₅ on 4H-SiC", "family": "amorphous insulators on GaN and silicon carbide", "design": {"channel": "4H-SiC", "host": "Ge", "guest": "Al", "share": 0.1, "nitrogen": 0}, "what": "one periodic stack of amorphous Ge₀.₉Al₀.₁O₁.₉₅ and 4H-SiC(0001), with two interfaces", "formula": "Al4C120Ge33H24O84Si120", "method": "Quenched from the melt with the learned potential PET-MAD, and partly relaxed in r²SCAN with the channel's inner planes held. The barriers use this stack's line-up, HSE06 edges for the channel, and dielectric-dependent PBE0 edges for the vibrating glass. The channel is two mirrored halves, whose backs are capped with hydrogen and face each other across a gap.", "check_against_measurements": {"summary": "Barriers for holes were compared with 18 photoemission values from three groups, mostly of simple oxides on GaN. A change of insulator within one group's values was 0.63 eV off, against 1.03 eV for predicting no change, but among the metal oxides alone it was hardly better than predicting no change. Barriers for electrons failed the same check (1.6 eV off, no better than no change), and oxynitrides, the interface's own dipole and the other properties are unchecked.", "properties": {"barrier for holes": {"bar": "missed, with an error in a change of 0.63 eV, where 0.5 was allowed and predicting no change gives 1.03", "least_change_taken_as_resolved": "0.65 eV"}}, "failed": {"barrier for electrons": "an error in a change of 1.63 eV, against a bar of 0.50 and 1.60 for predicting no change"}}, "caveats": ["The hybrid's gaps of these glasses can miss those of real films by about 2 eV either way. Silica's is 9.9 eV against a measured 8.9 (Afanas'ev and Stesmans, 2000), and MgO's barriers on GaN are 2.3 eV for holes and 0.1 for electrons, against a measured 1.2 and 2.8 (Supardan and colleagues, 2019)."], "caution": "Some of these results are doubtful; see the notes after them.", "quench_ps": 13.8, "barriers_ev": {"electrons": 0.928, "holes": 2.688}, "r2scan_gap_at_one_k_point_ev": 0.017, "largest_force_left_ev_angstrom": 0.136, "structure_from_learned_potential": {"lattice_angstrom": [[9.228, 5.328, 0.0], [-9.228, 5.328, 0.0], [0.0, 0.0, 47.615]], "sites_fractional": [["Si", 0.9993, 0.5003, 0.5738], ["Si", 0.1674, 0.8337, 0.5751], ["Si", 0.9912, 0.9987, 0.5771], ["Si", 0.1622, 0.3294, 0.5764], ["Si", 0.3422, 0.6671, 0.5758], ["Si", 0.3284, 0.1634, 0.5759], ["Si", 0.4974, 0.4975, 0.5755], ["Si", 0.6685, 0.8404, 0.5741], ["Si", 0.4959, 0.9947, 0.5763], ["Si", 0.6623, 0.334, 0.5763], ["Si", 0.8368, 0.665, 0.5772], ["Si", 0.8342, 0.1694, 0.5745], ["C", 0.1711, 0.6669, 0.5625], ["C", 0.3335, 0.0006, 0.5621], ["C", 0.1618, 0.163, 0.5628], ["C", 0.3312, 0.4961, 0.5624], ["C", 0.5006, 0.8341, 0.5609], ["C", 0.4965, 0.3316, 0.5623], ["C", 0.6679, 0.6674, 0.5639], ["C", 0.8333, 0.003, 0.5606], ["C", 0.6634, 0.1667, 0.5634], ["C", 0.8305, 0.4988, 0.5618], ["C", 0.9981, 0.8336, 0.5631], ["C", 0.0005, 0.3346, 0.5615], ["Si", 0.168, 0.6669, 0.523], ["Si", 0.3335, 0.0002, 0.5229], ["Si", 0.1654, 0.1656, 0.5233], ["Si", 0.3326, 0.4991, 0.523], ["Si", 0.4999, 0.8337, 0.5223], ["Si", 0.4992, 0.3328, 0.5229], ["Si", 0.6673, 0.6668, 0.5234], ["Si", 0.8337, 0.0006, 0.5222], ["Si", 0.6657, 0.1665, 0.5233], ["Si", 0.8324, 0.4998, 0.5227], ["Si", 0.9992, 0.8335, 0.5234], ["Si", 0.0004, 0.3334, 0.5225], ["C", 0.1667, 0.5, 0.5095], ["C", 0.3333, 0.8333, 0.5095], ["C", 0.1667, 1.0, 0.5095], ["C", 0.3333, 0.3333, 0.5095], ["C", 0.5, 0.6667, 0.5095], ["C", 0.5, 0.1667, 0.5095], ["C", 0.6667, 0.5, 0.5095], ["C", 0.8333, 0.8333, 0.5095], ["C", 0.6667, 1.0, 0.5095], ["C", 0.8333, 0.3333, 0.5095], ["C", 0.0, 0.6667, 0.5095], ["C", 0.0, 0.1667, 0.5095], ["Si", 0.1667, 0.5, 0.4698], ["Si", 0.3333, 0.8333, 0.4698], ["Si", 0.1667, 1.0, 0.4698], ["Si", 0.3333, 0.3333, 0.4698], ["Si", 0.5, 0.6667, 0.4698], ["Si", 0.5, 0.1667, 0.4698], ["Si", 0.6667, 0.5, 0.4698], ["Si", 0.8333, 0.8333, 0.4698], ["Si", 0.6667, 1.0, 0.4698], ["Si", 0.8333, 0.3333, 0.4698], ["Si", 0.0, 0.6667, 0.4698], ["Si", 0.0, 0.1667, 0.4698], ["C", 0.1667, 0.6667, 0.4565], ["C", 0.3333, 0.0, 0.4565], ["C", 0.1667, 0.1667, 0.4565], ["C", 0.3333, 0.5, 0.4565], ["C", 0.5, 0.8333, 0.4565], ["C", 0.5, 0.3333, 0.4565], ["C", 0.6667, 0.6667, 0.4565], ["C", 0.8333, 0.0, 0.4565], ["C", 0.6667, 0.1667, 0.4565], ["C", 0.8333, 0.5, 0.4565], ["C", 0.0, 0.8333, 0.4565], ["C", 0.0, 0.3333, 0.4565], ["Si", 0.1667, 0.6667, 0.4169], ["Si", 0.3333, 0.0, 0.4169], ["Si", 0.1667, 0.1667, 0.4169], ["Si", 0.3333, 0.5, 0.4169], ["Si", 0.5, 0.8333, 0.4169], ["Si", 0.5, 0.3333, 0.4169], ["Si", 0.6667, 0.6667, 0.4169], ["Si", 0.8333, 0.0, 0.4169], ["Si", 0.6667, 0.1667, 0.4169], ["Si", 0.8333, 0.5, 0.4169], ["Si", 0.0, 0.8333, 0.4169], ["Si", 0.0, 0.3333, 0.4169], ["C", 1.0, 0.5, 0.4038], ["C", 0.1667, 0.8333, 0.4038], ["C", 0.0, 0.0, 0.4038], ["C", 0.1667, 0.3333, 0.4038], ["C", 0.3333, 0.6667, 0.4038], ["C", 0.3333, 0.1667, 0.4038], ["C", 0.5, 0.5, 0.4038], ["C", 0.6667, 0.8333, 0.4038], ["C", 0.5, 1.0, 0.4038], ["C", 0.6667, 0.3333, 0.4038], ["C", 0.8333, 0.6667, 0.4038], ["C", 0.8333, 0.1667, 0.4038], ["Si", 1.0, 0.5, 0.364], ["Si", 0.1667, 0.8333, 0.364], ["Si", 0.0, 0.0, 0.364], ["Si", 0.1667, 0.3333, 0.364], ["Si", 0.3333, 0.6667, 0.364], ["Si", 0.3333, 0.1667, 0.364], ["Si", 0.5, 0.5, 0.364], ["Si", 0.6667, 0.8333, 0.364], ["Si", 0.5, 1.0, 0.364], ["Si", 0.6667, 0.3333, 0.364], ["Si", 0.8333, 0.6667, 0.364], ["Si", 0.8333, 0.1667, 0.364], ["C", 0.1667, 0.6667, 0.3508], ["C", 0.3333, 0.0, 0.3508], ["C", 0.1667, 0.1667, 0.3508], ["C", 0.3333, 0.5, 0.3508], ["C", 0.5, 0.8333, 0.3508], ["C", 0.5, 0.3333, 0.3508], ["C", 0.6667, 0.6667, 0.3508], ["C", 0.8333, 0.0, 0.3508], ["C", 0.6667, 0.1667, 0.3508], ["C", 0.8333, 0.5, 0.3508], ["C", 0.0, 0.8333, 0.3508], ["C", 0.0, 0.3333, 0.3508], ["H", 0.1667, 0.6667, 0.3283], ["H", 0.3333, 0.0, 0.3283], ["H", 0.1667, 0.1667, 0.3283], ["H", 0.3333, 0.5, 0.3283], ["H", 0.5, 0.8333, 0.3283], ["H", 0.5, 0.3333, 0.3283], ["H", 0.6667, 0.6667, 0.3283], ["H", 0.8333, 0.0, 0.3283], ["H", 0.6667, 0.1667, 0.3283], ["H", 0.8333, 0.5, 0.3283], ["H", 0.0, 0.8333, 0.3283], ["H", 0.0, 0.3333, 0.3283], ["Si", 0.0089, 0.5039, 0.9992], ["Si", 0.1719, 0.8373, 0.0011], ["Si", 0.002, 0.0044, 0.0011], ["Si", 0.1655, 0.3355, 0.9998], ["Si", 0.3407, 0.6728, 1.0], ["Si", 0.3353, 0.1706, 0.001], ["Si", 0.5003, 0.5052, 0.9981], ["Si", 0.6736, 0.8415, 0.9997], ["Si", 0.5029, 0.0053, 1.0], ["Si", 0.6688, 0.3374, 0.9988], ["Si", 0.8446, 0.6777, 0.9975], ["Si", 0.8355, 0.1695, 0.0007], ["C", 0.1724, 0.6701, 0.0135], ["C", 0.337, 0.0042, 0.014], ["C", 0.169, 0.171, 0.0132], ["C", 0.3347, 0.5027, 0.0129], ["C", 0.5057, 0.8397, 0.0129], ["C", 0.5036, 0.34, 0.0127], ["C", 0.6716, 0.671, 0.0111], ["C", 0.8363, 0.0042, 0.0145], ["C", 0.6694, 0.1718, 0.0132], ["C", 0.8385, 0.5054, 0.0107], ["C", 0.0049, 0.8387, 0.0137], ["C", 0.001, 0.3359, 0.0137], ["Si", 0.1677, 0.6668, 0.0528], ["Si", 0.334, 0.0006, 0.0531], ["Si", 0.167, 0.1675, 0.0529], ["Si", 0.3336, 0.5003, 0.0525], ["Si", 0.501, 0.8346, 0.0527], ["Si", 0.5009, 0.335, 0.0525], ["Si", 0.6677, 0.6672, 0.0518], ["Si", 0.8335, 0.0004, 0.0534], ["Si", 0.667, 0.1676, 0.0527], ["Si", 0.8341, 0.501, 0.0518], ["Si", 0.0003, 0.8339, 0.0529], ["Si", 0.0001, 0.3339, 0.053], ["C", 0.1667, 0.5, 0.066], ["C", 0.3333, 0.8333, 0.066], ["C", 0.1667, 1.0, 0.066], ["C", 0.3333, 0.3333, 0.066], ["C", 0.5, 0.6667, 0.066], ["C", 0.5, 0.1667, 0.066], ["C", 0.6667, 0.5, 0.066], ["C", 0.8333, 0.8333, 0.066], ["C", 0.6667, 1.0, 0.066], ["C", 0.8333, 0.3333, 0.066], ["C", 0.0, 0.6667, 0.066], ["C", 0.0, 0.1667, 0.066], ["Si", 0.1667, 0.5, 0.1058], ["Si", 0.3333, 0.8333, 0.1058], ["Si", 0.1667, 1.0, 0.1058], ["Si", 0.3333, 0.3333, 0.1058], ["Si", 0.5, 0.6667, 0.1058], ["Si", 0.5, 0.1667, 0.1058], ["Si", 0.6667, 0.5, 0.1058], ["Si", 0.8333, 0.8333, 0.1058], ["Si", 0.6667, 1.0, 0.1058], ["Si", 0.8333, 0.3333, 0.1058], ["Si", 0.0, 0.6667, 0.1058], ["Si", 0.0, 0.1667, 0.1058], ["C", 0.1667, 0.6667, 0.119], ["C", 0.3333, 0.0, 0.119], ["C", 0.1667, 0.1667, 0.119], ["C", 0.3333, 0.5, 0.119], ["C", 0.5, 0.8333, 0.119], ["C", 0.5, 0.3333, 0.119], ["C", 0.6667, 0.6667, 0.119], ["C", 0.8333, 0.0, 0.119], ["C", 0.6667, 0.1667, 0.119], ["C", 0.8333, 0.5, 0.119], ["C", 0.0, 0.8333, 0.119], ["C", 0.0, 0.3333, 0.119], ["Si", 0.1667, 0.6667, 0.1586], ["Si", 0.3333, 0.0, 0.1586], ["Si", 0.1667, 0.1667, 0.1586], ["Si", 0.3333, 0.5, 0.1586], ["Si", 0.5, 0.8333, 0.1586], ["Si", 0.5, 0.3333, 0.1586], ["Si", 0.6667, 0.6667, 0.1586], ["Si", 0.8333, 0.0, 0.1586], ["Si", 0.6667, 0.1667, 0.1586], ["Si", 0.8333, 0.5, 0.1586], ["Si", 0.0, 0.8333, 0.1586], ["Si", 0.0, 0.3333, 0.1586], ["C", 1.0, 0.5, 0.1717], ["C", 0.1667, 0.8333, 0.1717], ["C", 0.0, 0.0, 0.1717], ["C", 0.1667, 0.3333, 0.1717], ["C", 0.3333, 0.6667, 0.1717], ["C", 0.3333, 0.1667, 0.1717], ["C", 0.5, 0.5, 0.1717], ["C", 0.6667, 0.8333, 0.1717], ["C", 0.5, 1.0, 0.1717], ["C", 0.6667, 0.3333, 0.1717], ["C", 0.8333, 0.6667, 0.1717], ["C", 0.8333, 0.1667, 0.1717], ["Si", 1.0, 0.5, 0.2115], ["Si", 0.1667, 0.8333, 0.2115], ["Si", 0.0, 0.0, 0.2115], ["Si", 0.1667, 0.3333, 0.2115], ["Si", 0.3333, 0.6667, 0.2115], ["Si", 0.3333, 0.1667, 0.2115], ["Si", 0.5, 0.5, 0.2115], ["Si", 0.6667, 0.8333, 0.2115], ["Si", 0.5, 1.0, 0.2115], ["Si", 0.6667, 0.3333, 0.2115], ["Si", 0.8333, 0.6667, 0.2115], ["Si", 0.8333, 0.1667, 0.2115], ["C", 0.1667, 0.6667, 0.2248], ["C", 0.3333, 0.0, 0.2248], ["C", 0.1667, 0.1667, 0.2248], ["C", 0.3333, 0.5, 0.2248], ["C", 0.5, 0.8333, 0.2248], ["C", 0.5, 0.3333, 0.2248], ["C", 0.6667, 0.6667, 0.2248], ["C", 0.8333, 0.0, 0.2248], ["C", 0.6667, 0.1667, 0.2248], ["C", 0.8333, 0.5, 0.2248], ["C", 0.0, 0.8333, 0.2248], ["C", 0.0, 0.3333, 0.2248], ["H", 0.1667, 0.6667, 0.2472], ["H", 0.3333, 0.0, 0.2472], ["H", 0.1667, 0.1667, 0.2472], ["H", 0.3333, 0.5, 0.2472], ["H", 0.5, 0.8333, 0.2472], ["H", 0.5, 0.3333, 0.2472], ["H", 0.6667, 0.6667, 0.2472], ["H", 0.8333, 0.0, 0.2472], ["H", 0.6667, 0.1667, 0.2472], ["H", 0.8333, 0.5, 0.2472], ["H", 0.0, 0.8333, 0.2472], ["H", 0.0, 0.3333, 0.2472], ["Ge", 0.4587, 0.5701, 0.6376], ["O", 0.229, 0.8177, 0.7307], ["O", 0.0183, 0.6635, 0.918], ["O", 0.5436, 0.4876, 0.6617], ["Ge", 0.2241, 0.0507, 0.7211], ["O", 0.5385, 0.4723, 0.8138], ["O", 0.7714, 0.3024, 0.7432], ["O", 0.8368, 0.1595, 0.9662], ["O", 0.1997, 0.562, 0.812], ["O", 0.5537, 0.7084, 0.9175], ["O", 0.4474, 0.1502, 0.9163], ["Ge", 0.9666, 0.1029, 0.6966], ["O", 0.5539, 0.6048, 0.861], ["O", 0.3817, 0.804, 0.7787], ["Ge", 0.2789, 0.0069, 0.9046], ["O", 0.2984, 0.8537, 0.8957], ["Al", 0.1877, 0.589, 0.6628], ["O", 0.1593, 0.3211, 0.61], ["Ge", 0.1237, 0.3152, 0.647], ["O", 0.5011, 0.0198, 0.9656], ["O", 0.3397, 0.7888, 0.653], ["O", 0.7199, 0.5229, 0.7656], ["O", 0.2484, 0.0282, 0.8686], ["Al", 0.9559, 0.6729, 0.8227], ["O", 0.9394, 0.5919, 0.7227], ["Ge", 0.4242, 0.6017, 0.9415], ["O", 0.0693, 0.2917, 0.7011], ["O", 0.562, 0.7374, 0.6519], ["O", 0.1926, 0.1979, 0.8095], ["O", 0.3421, 0.1711, 0.9669], ["Ge", 0.6746, 0.8479, 0.7233], ["O", 0.786, 0.0169, 0.7075], ["Ge", 0.8445, 0.0521, 0.88], ["O", 0.152, 0.2731, 0.7521], ["O", 0.1762, 0.8342, 0.9673], ["Ge", 0.9234, 0.5655, 0.6326], ["O", 0.0701, 0.671, 0.6549], ["O", 0.2115, 0.9773, 0.6598], ["O", 0.1943, 0.5828, 0.699], ["Ge", 0.5469, 0.5216, 0.7006], ["O", 0.8185, 0.7093, 0.8271], ["O", 0.4851, 0.2105, 0.6576], ["O", 0.0409, 0.0013, 0.7076], ["Ge", 0.845, 0.013, 0.9504], ["O", 0.6952, 0.045, 0.7776], ["O", 0.3364, 0.8466, 0.8349], ["Ge", 0.6357, 0.6468, 0.8278], ["O", 0.4981, 0.8206, 0.7241], ["O", 0.6082, 0.2509, 0.7941], ["O", 0.1649, 0.8312, 0.6083], ["Ge", 0.5155, 0.8605, 0.6351], ["O", 0.0557, 0.4307, 0.8623], ["Al", 0.9135, 0.6405, 0.8884], ["O", 0.3595, 0.6824, 0.966], ["O", 0.8478, 0.1775, 0.6082], ["Ge", 0.0373, 0.7878, 0.9425], ["O", 0.9018, 0.4906, 0.8188], ["Ge", 0.2321, 0.8552, 0.8616], ["Ge", 0.8249, 0.0313, 0.6295], ["Ge", 0.0283, 0.4393, 0.8259], ["O", 0.6501, 0.3213, 0.9642], ["O", 0.6576, 0.3452, 0.6103], ["O", 0.1013, 0.7656, 0.7995], ["O", 0.4785, 0.9704, 0.61], ["Ge", 0.1009, 0.4278, 0.942], ["O", 0.2624, 0.5073, 0.9225], ["Ge", 0.2494, 0.7421, 0.8047], ["O", 0.8473, 0.6527, 0.6116], ["O", 0.3752, 0.4636, 0.7137], ["O", 0.7375, 0.8299, 0.7558], ["O", 0.4968, 0.4849, 0.6099], ["Ge", 0.4912, 0.1685, 0.9514], ["O", 0.2923, 0.5027, 0.6536], ["Ge", 0.197, 0.4088, 0.7268], ["O", 0.8105, 0.7195, 0.8958], ["O", 0.6766, 0.8719, 0.6076], ["O", 0.9658, 0.2666, 0.8121], ["O", 0.8736, 0.7038, 0.9635], ["O", 0.9608, 0.1245, 0.6576], ["O", 0.0295, 0.5068, 0.9652], ["O", 0.0377, 0.4133, 0.6535], ["Ge", 0.7344, 0.9104, 0.7876], ["O", 0.6757, 0.0072, 0.6502], ["Al", 0.2131, 0.8395, 0.6427], ["O", 0.9611, 0.9962, 0.6108], ["Ge", 0.7697, 0.4629, 0.7356], ["O", 0.7862, 0.1771, 0.8767], ["O", 0.1848, 0.0375, 0.7586], ["Ge", 0.3048, 0.1468, 0.6464], ["O", 0.6065, 0.7736, 0.8092], ["Ge", 0.2356, 0.2047, 0.7738], ["O", 0.1504, 0.3297, 0.9658], ["O", 0.1513, 0.517, 0.749], ["Ge", 0.5752, 0.3932, 0.7863], ["Ge", 0.117, 0.6275, 0.7265], ["O", 0.6333, 0.4255, 0.7103], ["O", 0.4195, 0.3195, 0.7657], ["Ge", 0.0162, 0.14, 0.8219], ["Ge", 0.6559, 0.7237, 0.8877], ["O", 0.0421, 0.7236, 0.8582], ["O", 0.1212, 0.9571, 0.924], ["O", 0.994, 0.4997, 0.6075], ["O", 0.3879, 0.6743, 0.6087], ["O", 0.3247, 0.1601, 0.6096], ["O", 0.7911, 0.4649, 0.6575], ["O", 0.4902, 0.0667, 0.7457], ["O", 0.9076, 0.9882, 0.8014], ["O", 0.4898, 0.5112, 0.9636], ["O", 0.6895, 0.8612, 0.9653], ["O", 0.6689, 0.7052, 0.7039], ["Ge", 0.6154, 0.3753, 0.6452], ["Ge", 0.9065, 0.359, 0.8853], ["O", 0.6999, 0.8867, 0.8705], ["O", 0.9955, 0.101, 0.8581], ["O", 0.8782, 0.0238, 0.9153], ["O", 0.9655, 0.332, 0.9182], ["Ge", 0.4036, 0.8787, 0.7455], ["Ge", 0.6468, 0.1684, 0.7664], ["O", 0.818, 0.455, 0.8831], ["O", 0.2396, 0.252, 0.66], ["O", 0.99, 0.0054, 0.9669]]}, "structure_after_r2scan": {"lattice_angstrom": [[9.228, 5.328, 0.0], [-9.228, 5.328, 0.0], [0.0, 0.0, 47.615]], "sites_fractional": [["Si", 0.9979, 0.4983, 0.5744], ["Si", 0.1661, 0.8327, 0.5755], ["Si", 0.9908, 0.9966, 0.577], ["Si", 0.1618, 0.3278, 0.5764], ["Si", 0.3407, 0.6644, 0.5758], ["Si", 0.3275, 0.1618, 0.5761], ["Si", 0.4975, 0.4958, 0.5755], ["Si", 0.6675, 0.8376, 0.574], ["Si", 0.4951, 0.9927, 0.5765], ["Si", 0.6618, 0.3317, 0.5761], ["Si", 0.8352, 0.6641, 0.5767], ["Si", 0.8336, 0.1678, 0.5749], ["C", 0.1692, 0.6649, 0.5631], ["C", 0.3322, 0.9986, 0.5624], ["C", 0.161, 0.1613, 0.563], ["C", 0.3303, 0.4939, 0.5626], ["C", 0.4989, 0.8314, 0.5611], ["C", 0.4953, 0.3293, 0.5626], ["C", 0.6664, 0.6654, 0.5638], ["C", 0.8318, 0.0008, 0.5608], ["C", 0.6625, 0.1641, 0.5636], ["C", 0.8296, 0.4969, 0.562], ["C", 0.9973, 0.8319, 0.563], ["C", 0.9995, 0.333, 0.5619], ["Si", 0.1681, 0.6668, 0.5232], ["Si", 0.3337, 0.0003, 0.523], ["Si", 0.1655, 0.1656, 0.5233], ["Si", 0.3327, 0.4989, 0.523], ["Si", 0.4999, 0.8336, 0.5224], ["Si", 0.4992, 0.3326, 0.523], ["Si", 0.6672, 0.6667, 0.5233], ["Si", 0.8339, 0.0007, 0.5223], ["Si", 0.6659, 0.1663, 0.5234], ["Si", 0.8327, 0.4997, 0.5228], ["Si", 0.9996, 0.8337, 0.5233], ["Si", 0.0005, 0.3335, 0.5227], ["C", 0.1667, 0.5, 0.5095], ["C", 0.3333, 0.8333, 0.5095], ["C", 0.1667, 1.0, 0.5095], ["C", 0.3333, 0.3333, 0.5095], ["C", 0.5, 0.6667, 0.5095], ["C", 0.5, 0.1667, 0.5095], ["C", 0.6667, 0.5, 0.5095], ["C", 0.8333, 0.8333, 0.5095], ["C", 0.6667, 1.0, 0.5095], ["C", 0.8333, 0.3333, 0.5095], ["C", 0.0, 0.6667, 0.5095], ["C", 0.0, 0.1667, 0.5095], ["Si", 0.1667, 0.5, 0.4698], ["Si", 0.3333, 0.8333, 0.4698], ["Si", 0.1667, 1.0, 0.4698], ["Si", 0.3333, 0.3333, 0.4698], ["Si", 0.5, 0.6667, 0.4698], ["Si", 0.5, 0.1667, 0.4698], ["Si", 0.6667, 0.5, 0.4698], ["Si", 0.8333, 0.8333, 0.4698], ["Si", 0.6667, 1.0, 0.4698], ["Si", 0.8333, 0.3333, 0.4698], ["Si", 0.0, 0.6667, 0.4698], ["Si", 0.0, 0.1667, 0.4698], ["C", 0.1667, 0.6667, 0.4565], ["C", 0.3333, 0.0, 0.4565], ["C", 0.1667, 0.1667, 0.4565], ["C", 0.3333, 0.5, 0.4565], ["C", 0.5, 0.8333, 0.4565], ["C", 0.5, 0.3333, 0.4565], ["C", 0.6667, 0.6667, 0.4565], ["C", 0.8333, 0.0, 0.4565], ["C", 0.6667, 0.1667, 0.4565], ["C", 0.8333, 0.5, 0.4565], ["C", 0.0, 0.8333, 0.4565], ["C", 0.0, 0.3333, 0.4565], ["Si", 0.1667, 0.6667, 0.4169], ["Si", 0.3333, 0.0, 0.4169], ["Si", 0.1667, 0.1667, 0.4169], ["Si", 0.3333, 0.5, 0.4169], ["Si", 0.5, 0.8333, 0.4169], ["Si", 0.5, 0.3333, 0.4169], ["Si", 0.6667, 0.6667, 0.4169], ["Si", 0.8333, 0.0, 0.4169], ["Si", 0.6667, 0.1667, 0.4169], ["Si", 0.8333, 0.5, 0.4169], ["Si", 0.0, 0.8333, 0.4169], ["Si", 0.0, 0.3333, 0.4169], ["C", 1.0, 0.5, 0.4038], ["C", 0.1667, 0.8333, 0.4038], ["C", 0.0, 0.0, 0.4038], ["C", 0.1667, 0.3333, 0.4038], ["C", 0.3333, 0.6667, 0.4038], ["C", 0.3333, 0.1667, 0.4038], ["C", 0.5, 0.5, 0.4038], ["C", 0.6667, 0.8333, 0.4038], ["C", 0.5, 1.0, 0.4038], ["C", 0.6667, 0.3333, 0.4038], ["C", 0.8333, 0.6667, 0.4038], ["C", 0.8333, 0.1667, 0.4038], ["Si", 1.0, 0.5, 0.364], ["Si", 0.1667, 0.8333, 0.364], ["Si", 0.0, 0.0, 0.364], ["Si", 0.1667, 0.3333, 0.364], ["Si", 0.3333, 0.6667, 0.364], ["Si", 0.3333, 0.1667, 0.364], ["Si", 0.5, 0.5, 0.364], ["Si", 0.6667, 0.8333, 0.364], ["Si", 0.5, 1.0, 0.364], ["Si", 0.6667, 0.3333, 0.364], ["Si", 0.8333, 0.6667, 0.364], ["Si", 0.8333, 0.1667, 0.364], ["C", 0.1667, 0.6667, 0.3508], ["C", 0.3333, 0.0, 0.3508], ["C", 0.1667, 0.1667, 0.3508], ["C", 0.3333, 0.5, 0.3508], ["C", 0.5, 0.8333, 0.3508], ["C", 0.5, 0.3333, 0.3508], ["C", 0.6667, 0.6667, 0.3508], ["C", 0.8333, 0.0, 0.3508], ["C", 0.6667, 0.1667, 0.3508], ["C", 0.8333, 0.5, 0.3508], ["C", 0.0, 0.8333, 0.3508], ["C", 0.0, 0.3333, 0.3508], ["H", 0.1667, 0.6667, 0.3283], ["H", 0.3333, 0.0, 0.3283], ["H", 0.1667, 0.1667, 0.3283], ["H", 0.3333, 0.5, 0.3283], ["H", 0.5, 0.8333, 0.3283], ["H", 0.5, 0.3333, 0.3283], ["H", 0.6667, 0.6667, 0.3283], ["H", 0.8333, 0.0, 0.3283], ["H", 0.6667, 0.1667, 0.3283], ["H", 0.8333, 0.5, 0.3283], ["H", 0.0, 0.8333, 0.3283], ["H", 0.0, 0.3333, 0.3283], ["Si", 0.0064, 0.5007, 0.9993], ["Si", 0.1696, 0.8342, 0.001], ["Si", 0.0006, 0.0019, 0.0011], ["Si", 0.1642, 0.3332, 0.0001], ["Si", 0.3388, 0.6704, 0.0002], ["Si", 0.333, 0.1677, 0.0009], ["Si", 0.4979, 0.502, 0.9984], ["Si", 0.6707, 0.8381, 0.0], ["Si", 0.5008, 0.0023, 0.0001], ["Si", 0.6656, 0.3336, 0.9985], ["Si", 0.842, 0.6746, 0.9975], ["Si", 0.8337, 0.1665, 0.0007], ["C", 0.17, 0.6672, 0.0134], ["C", 0.3344, 0.001, 0.0139], ["C", 0.1673, 0.1683, 0.0132], ["C", 0.3326, 0.5002, 0.0131], ["C", 0.5033, 0.8369, 0.0131], ["C", 0.5011, 0.337, 0.0127], ["C", 0.6691, 0.6677, 0.0112], ["C", 0.8344, 0.0013, 0.0146], ["C", 0.6678, 0.169, 0.0131], ["C", 0.8357, 0.502, 0.0105], ["C", 0.0029, 0.8359, 0.0136], ["C", 0.9989, 0.3331, 0.0138], ["Si", 0.1676, 0.6666, 0.0527], ["Si", 0.3337, 0.0002, 0.053], ["Si", 0.167, 0.1672, 0.0528], ["Si", 0.3333, 0.5, 0.0526], ["Si", 0.5009, 0.8345, 0.0527], ["Si", 0.5007, 0.3347, 0.0524], ["Si", 0.6676, 0.6668, 0.0518], ["Si", 0.8335, 0.0003, 0.0533], ["Si", 0.6671, 0.1674, 0.0526], ["Si", 0.8337, 0.5004, 0.0516], ["Si", 0.0004, 0.8338, 0.0528], ["Si", 0.9999, 0.3336, 0.0529], ["C", 0.1667, 0.5, 0.066], ["C", 0.3333, 0.8333, 0.066], ["C", 0.1667, 1.0, 0.066], ["C", 0.3333, 0.3333, 0.066], ["C", 0.5, 0.6667, 0.066], ["C", 0.5, 0.1667, 0.066], ["C", 0.6667, 0.5, 0.066], ["C", 0.8333, 0.8333, 0.066], ["C", 0.6667, 1.0, 0.066], ["C", 0.8333, 0.3333, 0.066], ["C", 0.0, 0.6667, 0.066], ["C", 0.0, 0.1667, 0.066], ["Si", 0.1667, 0.5, 0.1058], ["Si", 0.3333, 0.8333, 0.1058], ["Si", 0.1667, 1.0, 0.1058], ["Si", 0.3333, 0.3333, 0.1058], ["Si", 0.5, 0.6667, 0.1058], ["Si", 0.5, 0.1667, 0.1058], ["Si", 0.6667, 0.5, 0.1058], ["Si", 0.8333, 0.8333, 0.1058], ["Si", 0.6667, 1.0, 0.1058], ["Si", 0.8333, 0.3333, 0.1058], ["Si", 0.0, 0.6667, 0.1058], ["Si", 0.0, 0.1667, 0.1058], ["C", 0.1667, 0.6667, 0.119], ["C", 0.3333, 0.0, 0.119], ["C", 0.1667, 0.1667, 0.119], ["C", 0.3333, 0.5, 0.119], ["C", 0.5, 0.8333, 0.119], ["C", 0.5, 0.3333, 0.119], ["C", 0.6667, 0.6667, 0.119], ["C", 0.8333, 0.0, 0.119], ["C", 0.6667, 0.1667, 0.119], ["C", 0.8333, 0.5, 0.119], ["C", 0.0, 0.8333, 0.119], ["C", 0.0, 0.3333, 0.119], ["Si", 0.1667, 0.6667, 0.1586], ["Si", 0.3333, 0.0, 0.1586], ["Si", 0.1667, 0.1667, 0.1586], ["Si", 0.3333, 0.5, 0.1586], ["Si", 0.5, 0.8333, 0.1586], ["Si", 0.5, 0.3333, 0.1586], ["Si", 0.6667, 0.6667, 0.1586], ["Si", 0.8333, 0.0, 0.1586], ["Si", 0.6667, 0.1667, 0.1586], ["Si", 0.8333, 0.5, 0.1586], ["Si", 0.0, 0.8333, 0.1586], ["Si", 0.0, 0.3333, 0.1586], ["C", 1.0, 0.5, 0.1717], ["C", 0.1667, 0.8333, 0.1717], ["C", 0.0, 0.0, 0.1717], ["C", 0.1667, 0.3333, 0.1717], ["C", 0.3333, 0.6667, 0.1717], ["C", 0.3333, 0.1667, 0.1717], ["C", 0.5, 0.5, 0.1717], ["C", 0.6667, 0.8333, 0.1717], ["C", 0.5, 1.0, 0.1717], ["C", 0.6667, 0.3333, 0.1717], ["C", 0.8333, 0.6667, 0.1717], ["C", 0.8333, 0.1667, 0.1717], ["Si", 1.0, 0.5, 0.2115], ["Si", 0.1667, 0.8333, 0.2115], ["Si", 0.0, 0.0, 0.2115], ["Si", 0.1667, 0.3333, 0.2115], ["Si", 0.3333, 0.6667, 0.2115], ["Si", 0.3333, 0.1667, 0.2115], ["Si", 0.5, 0.5, 0.2115], ["Si", 0.6667, 0.8333, 0.2115], ["Si", 0.5, 1.0, 0.2115], ["Si", 0.6667, 0.3333, 0.2115], ["Si", 0.8333, 0.6667, 0.2115], ["Si", 0.8333, 0.1667, 0.2115], ["C", 0.1667, 0.6667, 0.2248], ["C", 0.3333, 0.0, 0.2248], ["C", 0.1667, 0.1667, 0.2248], ["C", 0.3333, 0.5, 0.2248], ["C", 0.5, 0.8333, 0.2248], ["C", 0.5, 0.3333, 0.2248], ["C", 0.6667, 0.6667, 0.2248], ["C", 0.8333, 0.0, 0.2248], ["C", 0.6667, 0.1667, 0.2248], ["C", 0.8333, 0.5, 0.2248], ["C", 0.0, 0.8333, 0.2248], ["C", 0.0, 0.3333, 0.2248], ["H", 0.1667, 0.6667, 0.2472], ["H", 0.3333, 0.0, 0.2472], ["H", 0.1667, 0.1667, 0.2472], ["H", 0.3333, 0.5, 0.2472], ["H", 0.5, 0.8333, 0.2472], ["H", 0.5, 0.3333, 0.2472], ["H", 0.6667, 0.6667, 0.2472], ["H", 0.8333, 0.0, 0.2472], ["H", 0.6667, 0.1667, 0.2472], ["H", 0.8333, 0.5, 0.2472], ["H", 0.0, 0.8333, 0.2472], ["H", 0.0, 0.3333, 0.2472], ["Ge", 0.4504, 0.5672, 0.6367], ["O", 0.1983, 0.7885, 0.7331], ["O", 0.0096, 0.6481, 0.9186], ["O", 0.5251, 0.4726, 0.6621], ["Ge", 0.1733, 0.9727, 0.7228], ["O", 0.5081, 0.435, 0.8143], ["O", 0.7416, 0.2654, 0.744], ["O", 0.8344, 0.1538, 0.9663], ["O", 0.189, 0.5261, 0.8122], ["O", 0.548, 0.6964, 0.9178], ["O", 0.4395, 0.1338, 0.9159], ["Ge", 0.9486, 0.0755, 0.6954], ["O", 0.5384, 0.5753, 0.862], ["O", 0.3591, 0.7619, 0.7782], ["Ge", 0.2726, 0.9892, 0.9039], ["O", 0.2892, 0.833, 0.896], ["Al", 0.1776, 0.5788, 0.6621], ["O", 0.1594, 0.3192, 0.6102], ["Ge", 0.1206, 0.307, 0.6468], ["O", 0.4968, 0.0138, 0.9657], ["O", 0.3335, 0.781, 0.6529], ["O", 0.6936, 0.4861, 0.7666], ["O", 0.2386, 0.0027, 0.8676], ["Al", 0.9389, 0.6344, 0.8236], ["O", 0.9137, 0.5586, 0.7247], ["Ge", 0.4173, 0.5944, 0.942], ["O", 0.052, 0.2579, 0.7047], ["O", 0.5556, 0.7304, 0.6525], ["O", 0.1727, 0.1402, 0.8111], ["O", 0.3375, 0.1649, 0.9668], ["Ge", 0.653, 0.8194, 0.7235], ["O", 0.7717, 0.9874, 0.7081], ["Ge", 0.8308, 0.026, 0.8806], ["O", 0.1342, 0.2435, 0.7578], ["O", 0.1707, 0.8261, 0.9671], ["Ge", 0.914, 0.564, 0.632], ["O", 0.0628, 0.6636, 0.6544], ["O", 0.2128, 0.9717, 0.6616], ["O", 0.1875, 0.5856, 0.698], ["Ge", 0.523, 0.4918, 0.7004], ["O", 0.7942, 0.6608, 0.8269], ["O", 0.4815, 0.2056, 0.6576], ["O", 0.0164, 0.9623, 0.7067], ["Ge", 0.8397, 0.0054, 0.9509], ["O", 0.6715, 0.0125, 0.7803], ["O", 0.3209, 0.8111, 0.8353], ["Ge", 0.6141, 0.6095, 0.8283], ["O", 0.479, 0.7993, 0.7239], ["O", 0.593, 0.2193, 0.7968], ["O", 0.161, 0.8313, 0.6088], ["Ge", 0.5116, 0.8559, 0.6354], ["O", 0.0489, 0.4015, 0.8632], ["Al", 0.9022, 0.6176, 0.8891], ["O", 0.358, 0.6793, 0.9662], ["O", 0.8459, 0.1716, 0.6087], ["Ge", 0.0314, 0.7767, 0.9424], ["O", 0.8916, 0.4536, 0.8201], ["Ge", 0.2196, 0.8277, 0.8618], ["Ge", 0.8187, 0.0211, 0.6288], ["Ge", 0.0194, 0.404, 0.8269], ["O", 0.643, 0.3141, 0.9639], ["O", 0.6566, 0.3397, 0.6103], ["O", 0.084, 0.7275, 0.8002], ["O", 0.4753, 0.965, 0.6103], ["Ge", 0.0943, 0.4185, 0.9424], ["O", 0.2555, 0.503, 0.9229], ["Ge", 0.2322, 0.7044, 0.8054], ["O", 0.8429, 0.6535, 0.6114], ["O", 0.3564, 0.4333, 0.717], ["O", 0.716, 0.8029, 0.7562], ["O", 0.4973, 0.4822, 0.6104], ["Ge", 0.4846, 0.16, 0.9512], ["O", 0.2853, 0.4942, 0.6539], ["Ge", 0.1789, 0.3668, 0.7304], ["O", 0.7973, 0.6953, 0.8958], ["O", 0.673, 0.8646, 0.6079], ["O", 0.96, 0.2321, 0.8129], ["O", 0.8692, 0.6986, 0.9635], ["O", 0.9527, 0.1058, 0.658], ["O", 0.0245, 0.4994, 0.9653], ["O", 0.0285, 0.396, 0.6558], ["Ge", 0.7118, 0.8765, 0.7887], ["O", 0.6727, 0.0014, 0.6505], ["Al", 0.2083, 0.8331, 0.6428], ["O", 0.9591, 0.991, 0.6108], ["Ge", 0.7407, 0.4263, 0.7362], ["O", 0.777, 0.1542, 0.8772], ["O", 0.1553, 0.9929, 0.7591], ["Ge", 0.3007, 0.1399, 0.6465], ["O", 0.5851, 0.7364, 0.8098], ["Ge", 0.2168, 0.1622, 0.7756], ["O", 0.1489, 0.3257, 0.9661], ["O", 0.1275, 0.4826, 0.7478], ["Ge", 0.5534, 0.3561, 0.788], ["Ge", 0.0907, 0.592, 0.7255], ["O", 0.6081, 0.3945, 0.7107], ["O", 0.3988, 0.2667, 0.7669], ["Ge", 0.9995, 0.0991, 0.8232], ["Ge", 0.6434, 0.7006, 0.8878], ["O", 0.0285, 0.6966, 0.8586], ["O", 0.1157, 0.9438, 0.9233], ["O", 0.9888, 0.4945, 0.6084], ["O", 0.3846, 0.6674, 0.6092], ["O", 0.3207, 0.157, 0.6101], ["O", 0.7814, 0.4677, 0.6573], ["O", 0.4602, 0.0332, 0.7489], ["O", 0.8835, 0.9487, 0.803], ["O", 0.4838, 0.5048, 0.9639], ["O", 0.6842, 0.8557, 0.9656], ["O", 0.6449, 0.6744, 0.7052], ["Ge", 0.6069, 0.3713, 0.644], ["Ge", 0.8988, 0.3358, 0.8858], ["O", 0.6863, 0.8623, 0.8701], ["O", 0.9827, 0.0674, 0.8594], ["O", 0.8642, 0.0001, 0.9157], ["O", 0.9596, 0.3141, 0.9189], ["Ge", 0.3805, 0.8465, 0.7463], ["Ge", 0.6232, 0.1345, 0.7683], ["O", 0.8108, 0.4322, 0.8839], ["O", 0.2283, 0.2372, 0.6613], ["O", 0.9866, 0.0008, 0.9669]]}, "definitions": "The barrier for holes is the channel's valence edge less the insulator's, and that for electrons is the insulator's conduction edge less the channel's. By our own rule, the glass's valence edge passes over one filled level for every 20 anions, which in oxides usually puts it 0.2 to 0.7 eV under the highest, and with nitrogen can put it further. Its conduction edge passes over up to as many empty levels that are spread over fewer than ten atoms.", "notes_on_the_results": {"known_limit": "Against 12 measured cases on GaN and SiC, ten of this method's conduction edges were within about 0.8 eV, as often high as low. MgO's was about 3 eV too low, and that of an oxide of Al and Ti 1.5 eV too high. So a change in the barrier for electrons between insulators was no better than predicting none. "}, "run_times": ["r²SCAN and HSE06 on the channel's crystal (8 atoms): 8 s on 16 vCPUs (Intel Xeon).", "melt, quench and vibrations of the glass with PET-MAD, 6 runs (115 atoms): 907 to 3,920 s each on 4 vCPUs (AMD EPYC, Intel Xeon).", "r²SCAN relaxation of the glass in the DFT code, 6 runs (115 atoms): 128 to 476 s each on 16 vCPUs (AMD EPYC, Intel Xeon).", "levels of the glass in the DFT code, once with HSE06 and twice with dielectric-dependent PBE0, 6 runs (115 atoms): 392 to 1,211 s each on 16 vCPUs (AMD EPYC).", "melt and quench of the insulator on the channel with PET-MAD, 10 runs (289 atoms): 684 to 1,157 s each on 16 vCPUs (AMD EPYC, Intel Xeon).", "r²SCAN relaxation of the stack in the DFT code, 10 runs (385 atoms): 258 to 454 s each on 16 vCPUs (AMD EPYC, Intel Xeon)."]}